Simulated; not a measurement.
{"material": "amorphous Si₀.₈Hf₀.₂O₁.₄₅N₀.₃₆ on GaN", "family": "amorphous insulators on GaN and silicon carbide", "design": {"channel": "GaN", "host": "Si", "guest": "Hf", "share": 0.2, "nitrogen": 0.2}, "what": "one periodic stack of amorphous Si₀.₈Hf₀.₂O₁.₄₅N₀.₃₆ and GaN(0001), with two interfaces", "formula": "Ga120Hf9H18N138O72Si36", "method": "Quenched from the melt with the learned potential PET-MAD, and partly relaxed in r²SCAN with the channel's inner planes held. The barriers use this stack's line-up, HSE06 edges for the channel, and dielectric-dependent PBE0 edges for the vibrating glass. The channel is two mirrored halves, whose backs are capped with hydrogen and face each other across a gap.", "check_against_measurements": {"summary": "Barriers for holes were compared with 18 photoemission values from three groups, mostly of simple oxides on GaN. A change of insulator within one group's values was 0.63 eV off, against 1.03 eV for predicting no change, but among the metal oxides alone it was hardly better than predicting no change. Barriers for electrons failed the same check (1.6 eV off, no better than no change), and oxynitrides, the interface's own dipole and the other properties are unchecked.", "properties": {"barrier for holes": {"bar": "missed, with an error in a change of 0.63 eV, where 0.5 was allowed and predicting no change gives 1.03", "least_change_taken_as_resolved": "0.65 eV"}}, "failed": {"barrier for electrons": "an error in a change of 1.63 eV, against a bar of 0.50 and 1.60 for predicting no change"}}, "known_limit": "Against 12 measured cases on GaN and SiC, ten of this method's conduction edges were within about 0.8 eV, as often high as low. MgO's was about 3 eV too low, and that of an oxide of Al and Ti 1.5 eV too high. So a change in the barrier for electrons between insulators was no better than predicting none.", "caveats": ["By our own rule, a cell is partly crystallised if its cations' strongest Bragg peak is over half a perfect crystal's. Glassy ones have 0.15 to 0.4 of it, and some lie between.", "The hybrid's gaps of these glasses can miss those of real films by about 2 eV either way. Silica's is 9.9 eV against a measured 8.9 (Afanas'ev and Stesmans, 2000), and MgO's barriers on GaN are 2.3 eV for holes and 0.1 for electrons, against a measured 1.2 and 2.8 (Supardan and colleagues, 2019)."], "against_photoemission": "This very pair wasn't compared. In the check's SiO₂ on GaN, the barrier for holes is within 0.1 eV of the median of 2 series of measurements (whose values span 1.2 eV). Nitrogen moves the valence edge, and this design may miss by another amount.", "quench_ps": 13.8, "partly_crystallised": false, "strongest_bragg_peak_of_the_cations": 0.307, "barriers_ev": {"electrons": 3.256, "holes": 0.439}, "r2scan_gap_at_one_k_point_ev": 1.192, "largest_force_left_ev_angstrom": 0.129, "structure_from_learned_potential": {"lattice_angstrom": [[9.567, 5.524, 0.0], [-9.567, 5.524, 0.0], [0.0, 0.0, 47.566]], "sites_fractional": [["Ga", 0.9896, 0.4932, 0.5887], ["Ga", 0.1656, 0.8493, 0.5882], ["Ga", 0.0063, 0.0236, 0.5866], ["Ga", 0.1604, 0.3227, 0.5877], ["Ga", 0.329, 0.6778, 0.5902], ["Ga", 0.3331, 0.1743, 0.5909], ["Ga", 0.5091, 0.5118, 0.5929], ["Ga", 0.6613, 0.8431, 0.5901], ["Ga", 0.4964, 0.0108, 0.5913], ["Ga", 0.6638, 0.3394, 0.5878], ["Ga", 0.8375, 0.6833, 0.5903], ["Ga", 0.8433, 0.1865, 0.5889], ["N", 0.1579, 0.6688, 0.5788], ["N", 0.3362, 0.0104, 0.575], ["N", 0.1794, 0.1743, 0.5721], ["N", 0.3319, 0.5054, 0.5816], ["N", 0.4923, 0.8404, 0.5764], ["N", 0.5013, 0.3445, 0.5766], ["N", 0.6691, 0.6798, 0.5768], ["N", 0.8294, 0.0098, 0.577], ["N", 0.6686, 0.1724, 0.5769], ["N", 0.8315, 0.5101, 0.577], ["N", 0.0004, 0.8499, 0.5754], ["N", 0.0084, 0.342, 0.5736], ["Ga", 0.1656, 0.667, 0.5356], ["Ga", 0.3346, 0.0024, 0.535], ["Ga", 0.169, 0.1669, 0.533], ["Ga", 0.334, 0.5005, 0.5363], ["Ga", 0.4992, 0.835, 0.5353], ["Ga", 0.4988, 0.3341, 0.5356], ["Ga", 0.6671, 0.6682, 0.5358], ["Ga", 0.8322, 0.0006, 0.5353], ["Ga", 0.6663, 0.1663, 0.5354], ["Ga", 0.8327, 0.5015, 0.5352], ["Ga", 1.0, 0.8353, 0.5348], ["Ga", 0.0007, 0.3337, 0.5336], ["N", 0.0, 0.5, 0.5218], ["N", 0.1667, 0.8333, 0.5218], ["N", 0.0, 0.0, 0.5218], ["N", 0.1667, 0.3333, 0.5218], ["N", 0.3333, 0.6667, 0.5218], ["N", 0.3333, 0.1667, 0.5218], ["N", 0.5, 0.5, 0.5218], ["N", 0.6667, 0.8333, 0.5218], ["N", 0.5, 0.0, 0.5218], ["N", 0.6667, 0.3333, 0.5218], ["N", 0.8333, 0.6667, 0.5218], ["N", 0.8333, 0.1667, 0.5218], ["Ga", 0.0, 0.5, 0.4807], ["Ga", 0.1667, 0.8333, 0.4807], ["Ga", 0.0, 0.0, 0.4807], ["Ga", 0.1667, 0.3333, 0.4807], ["Ga", 0.3333, 0.6667, 0.4807], ["Ga", 0.3333, 0.1667, 0.4807], ["Ga", 0.5, 0.5, 0.4807], ["Ga", 0.6667, 0.8333, 0.4807], ["Ga", 0.5, 0.0, 0.4807], ["Ga", 0.6667, 0.3333, 0.4807], ["Ga", 0.8333, 0.6667, 0.4807], ["Ga", 0.8333, 0.1667, 0.4807], ["N", 0.1667, 0.6667, 0.4672], ["N", 0.3333, 1.0, 0.4672], ["N", 0.1667, 0.1667, 0.4672], ["N", 0.3333, 0.5, 0.4672], ["N", 0.5, 0.8333, 0.4672], ["N", 0.5, 0.3333, 0.4672], ["N", 0.6667, 0.6667, 0.4672], ["N", 0.8333, 1.0, 0.4672], ["N", 0.6667, 0.1667, 0.4672], ["N", 0.8333, 0.5, 0.4672], ["N", 0.0, 0.8333, 0.4672], ["N", 1.0, 0.3333, 0.4672], ["Ga", 0.1667, 0.6667, 0.4261], ["Ga", 0.3333, 1.0, 0.4261], ["Ga", 0.1667, 0.1667, 0.4261], ["Ga", 0.3333, 0.5, 0.4261], ["Ga", 0.5, 0.8333, 0.4261], ["Ga", 0.5, 0.3333, 0.4261], ["Ga", 0.6667, 0.6667, 0.4261], ["Ga", 0.8333, 1.0, 0.4261], ["Ga", 0.6667, 0.1667, 0.4261], ["Ga", 0.8333, 0.5, 0.4261], ["Ga", 0.0, 0.8333, 0.4261], ["Ga", 1.0, 0.3333, 0.4261], ["N", 0.0, 0.5, 0.4126], ["N", 0.1667, 0.8333, 0.4126], ["N", 0.0, 0.0, 0.4126], ["N", 0.1667, 0.3333, 0.4126], ["N", 0.3333, 0.6667, 0.4126], ["N", 0.3333, 0.1667, 0.4126], ["N", 0.5, 0.5, 0.4126], ["N", 0.6667, 0.8333, 0.4126], ["N", 0.5, 0.0, 0.4126], ["N", 0.6667, 0.3333, 0.4126], ["N", 0.8333, 0.6667, 0.4126], ["N", 0.8333, 0.1667, 0.4126], ["Ga", 0.0, 0.5, 0.3715], ["Ga", 0.1667, 0.8333, 0.3715], ["Ga", 0.0, 0.0, 0.3715], ["Ga", 0.1667, 0.3333, 0.3715], ["Ga", 0.3333, 0.6667, 0.3715], ["Ga", 0.3333, 0.1667, 0.3715], ["Ga", 0.5, 0.5, 0.3715], ["Ga", 0.6667, 0.8333, 0.3715], ["Ga", 0.5, 0.0, 0.3715], ["Ga", 0.6667, 0.3333, 0.3715], ["Ga", 0.8333, 0.6667, 0.3715], ["Ga", 0.8333, 0.1667, 0.3715], ["N", 0.1667, 0.6667, 0.358], ["N", 0.3333, 1.0, 0.358], ["N", 0.1667, 0.1667, 0.358], ["N", 0.3333, 0.5, 0.358], ["N", 0.5, 0.8333, 0.358], ["N", 0.5, 0.3333, 0.358], ["N", 0.6667, 0.6667, 0.358], ["N", 0.8333, 1.0, 0.358], ["N", 0.6667, 0.1667, 0.358], ["N", 0.8333, 0.5, 0.358], ["N", 0.0, 0.8333, 0.358], ["N", 1.0, 0.3333, 0.358], ["H", 0.3333, 1.0, 0.3366], ["H", 0.1667, 0.1667, 0.3366], ["H", 0.3333, 0.5, 0.3366], ["H", 0.5, 0.8333, 0.3366], ["H", 0.6667, 0.6667, 0.3366], ["H", 0.6667, 0.1667, 0.3366], ["H", 0.8333, 0.5, 0.3366], ["H", 0.0, 0.8333, 0.3366], ["H", 1.0, 0.3333, 0.3366], ["Ga", 0.0049, 0.5001, 0.9959], ["Ga", 0.1671, 0.8285, 0.0036], ["Ga", 0.9959, 0.9935, 0.9972], ["Ga", 0.1679, 0.3394, 0.0009], ["Ga", 0.3307, 0.6589, 0.9999], ["Ga", 0.335, 0.1611, 0.9982], ["Ga", 0.4987, 0.4969, 0.0016], ["Ga", 0.6646, 0.837, 0.0004], ["Ga", 0.5022, 0.0018, 0.0013], ["Ga", 0.6696, 0.332, 0.0006], ["Ga", 0.8356, 0.6665, 0.0046], ["Ga", 0.848, 0.1664, 0.9978], ["N", 0.1651, 0.6602, 0.0138], ["N", 0.3342, 0.9993, 0.0148], ["N", 0.166, 0.1648, 0.0101], ["N", 0.3383, 0.501, 0.0157], ["N", 0.5009, 0.8334, 0.0139], ["N", 0.4992, 0.3282, 0.0131], ["N", 0.6686, 0.6696, 0.0127], ["N", 0.8349, 0.9969, 0.0132], ["N", 0.6755, 0.1653, 0.012], ["N", 0.8362, 0.5002, 0.0129], ["N", 0.0019, 0.8322, 0.0149], ["N", 0.9977, 0.335, 0.0137], ["Ga", 0.166, 0.6641, 0.0545], ["Ga", 0.334, 0.0007, 0.0552], ["Ga", 0.1667, 0.1664, 0.0533], ["Ga", 0.3337, 0.5006, 0.0555], ["Ga", 0.4998, 0.8331, 0.0547], ["Ga", 0.4994, 0.332, 0.0544], ["Ga", 0.6662, 0.6674, 0.055], ["Ga", 0.8339, 0.0003, 0.0542], ["Ga", 0.6688, 0.1661, 0.054], ["Ga", 0.8348, 0.4992, 0.0546], ["Ga", 0.0009, 0.8343, 0.0556], ["Ga", 0.999, 0.3339, 0.0543], ["N", 0.0, 0.5, 0.0681], ["N", 0.1667, 0.8333, 0.0681], ["N", 0.0, 0.0, 0.0681], ["N", 0.1667, 0.3333, 0.0681], ["N", 0.3333, 0.6667, 0.0681], ["N", 0.3333, 0.1667, 0.0681], ["N", 0.5, 0.5, 0.0681], ["N", 0.6667, 0.8333, 0.0681], ["N", 0.5, 0.0, 0.0681], ["N", 0.6667, 0.3333, 0.0681], ["N", 0.8333, 0.6667, 0.0681], ["N", 0.8333, 0.1667, 0.0681], ["Ga", 0.0, 0.5, 0.1092], ["Ga", 0.1667, 0.8333, 0.1092], ["Ga", 0.0, 0.0, 0.1092], ["Ga", 0.1667, 0.3333, 0.1092], ["Ga", 0.3333, 0.6667, 0.1092], ["Ga", 0.3333, 0.1667, 0.1092], ["Ga", 0.5, 0.5, 0.1092], ["Ga", 0.6667, 0.8333, 0.1092], ["Ga", 0.5, 0.0, 0.1092], ["Ga", 0.6667, 0.3333, 0.1092], ["Ga", 0.8333, 0.6667, 0.1092], ["Ga", 0.8333, 0.1667, 0.1092], ["N", 0.1667, 0.6667, 0.1227], ["N", 0.3333, 1.0, 0.1227], ["N", 0.1667, 0.1667, 0.1227], ["N", 0.3333, 0.5, 0.1227], ["N", 0.5, 0.8333, 0.1227], ["N", 0.5, 0.3333, 0.1227], ["N", 0.6667, 0.6667, 0.1227], ["N", 0.8333, 1.0, 0.1227], ["N", 0.6667, 0.1667, 0.1227], ["N", 0.8333, 0.5, 0.1227], ["N", 0.0, 0.8333, 0.1227], ["N", 1.0, 0.3333, 0.1227], ["Ga", 0.1667, 0.6667, 0.1638], ["Ga", 0.3333, 1.0, 0.1638], ["Ga", 0.1667, 0.1667, 0.1638], ["Ga", 0.3333, 0.5, 0.1638], ["Ga", 0.5, 0.8333, 0.1638], ["Ga", 0.5, 0.3333, 0.1638], ["Ga", 0.6667, 0.6667, 0.1638], ["Ga", 0.8333, 1.0, 0.1638], ["Ga", 0.6667, 0.1667, 0.1638], ["Ga", 0.8333, 0.5, 0.1638], ["Ga", 0.0, 0.8333, 0.1638], ["Ga", 1.0, 0.3333, 0.1638], ["N", 0.0, 0.5, 0.1773], ["N", 0.1667, 0.8333, 0.1773], ["N", 0.0, 0.0, 0.1773], ["N", 0.1667, 0.3333, 0.1773], ["N", 0.3333, 0.6667, 0.1773], ["N", 0.3333, 0.1667, 0.1773], ["N", 0.5, 0.5, 0.1773], ["N", 0.6667, 0.8333, 0.1773], ["N", 0.5, 0.0, 0.1773], ["N", 0.6667, 0.3333, 0.1773], ["N", 0.8333, 0.6667, 0.1773], ["N", 0.8333, 0.1667, 0.1773], ["Ga", 0.0, 0.5, 0.2184], ["Ga", 0.1667, 0.8333, 0.2184], ["Ga", 0.0, 0.0, 0.2184], ["Ga", 0.1667, 0.3333, 0.2184], ["Ga", 0.3333, 0.6667, 0.2184], ["Ga", 0.3333, 0.1667, 0.2184], ["Ga", 0.5, 0.5, 0.2184], ["Ga", 0.6667, 0.8333, 0.2184], ["Ga", 0.5, 0.0, 0.2184], ["Ga", 0.6667, 0.3333, 0.2184], ["Ga", 0.8333, 0.6667, 0.2184], ["Ga", 0.8333, 0.1667, 0.2184], ["N", 0.1667, 0.6667, 0.2319], ["N", 0.3333, 1.0, 0.2319], ["N", 0.1667, 0.1667, 0.2319], ["N", 0.3333, 0.5, 0.2319], ["N", 0.5, 0.8333, 0.2319], ["N", 0.5, 0.3333, 0.2319], ["N", 0.6667, 0.6667, 0.2319], ["N", 0.8333, 1.0, 0.2319], ["N", 0.6667, 0.1667, 0.2319], ["N", 0.8333, 0.5, 0.2319], ["N", 0.0, 0.8333, 0.2319], ["N", 1.0, 0.3333, 0.2319], ["H", 0.3333, 1.0, 0.2533], ["H", 0.1667, 0.1667, 0.2533], ["H", 0.3333, 0.5, 0.2533], ["H", 0.5, 0.8333, 0.2533], ["H", 0.6667, 0.6667, 0.2533], ["H", 0.6667, 0.1667, 0.2533], ["H", 0.8333, 0.5, 0.2533], ["H", 0.0, 0.8333, 0.2533], ["H", 1.0, 0.3333, 0.2533], ["O", 0.6186, 0.1126, 0.7141], ["O", 0.5088, 0.22, 0.6768], ["O", 0.8443, 0.5294, 0.8079], ["N", 0.7861, 0.2579, 0.6726], ["O", 0.6528, 0.6324, 0.73], ["N", 0.3353, 0.2015, 0.6306], ["Hf", 0.7507, 0.6517, 0.7833], ["O", 0.3683, 0.9431, 0.807], ["O", 0.7391, 0.6514, 0.9491], ["O", 0.3261, 0.1179, 0.9591], ["O", 0.6441, 0.467, 0.8443], ["Si", 0.3947, 0.5986, 0.8989], ["O", 0.3487, 0.7711, 0.6334], ["O", 0.8853, 0.0143, 0.8087], ["O", 0.6225, 0.8647, 0.7204], ["O", 0.9433, 0.745, 0.6817], ["O", 0.3939, 0.8667, 0.7215], ["O", 0.9665, 0.3742, 0.8091], ["O", 0.938, 0.1614, 0.9636], ["Si", 0.6698, 0.0942, 0.8334], ["O", 0.8271, 0.5043, 0.6551], ["Si", 0.5038, 0.8121, 0.6493], ["O", 0.5622, 0.993, 0.8573], ["O", 0.2617, 0.2276, 0.6845], ["N", 0.7268, 0.4171, 0.7134], ["N", 0.024, 0.8575, 0.9003], ["O", 0.9753, 0.987, 0.6661], ["N", 0.2832, 0.2225, 0.8513], ["O", 0.361, 0.7282, 0.9642], ["Si", 0.1888, 0.4303, 0.9379], ["Hf", 0.1277, 0.1679, 0.6532], ["O", 0.0012, 0.4377, 0.7037], ["Si", 0.7688, 0.9802, 0.7843], ["O", 0.3266, 0.4437, 0.8811], ["Si", 0.876, 0.8474, 0.6833], ["Hf", 0.9455, 0.556, 0.7281], ["O", 0.5342, 0.6178, 0.9133], ["Si", 0.6107, 0.4781, 0.7172], ["O", 0.921, 0.6647, 0.8589], ["O", 0.7701, 0.0945, 0.9218], ["Si", 0.2321, 0.8135, 0.6472], ["Si", 0.2238, 0.1302, 0.8225], ["O", 0.2786, 0.5787, 0.9217], ["O", 0.8249, 0.7579, 0.8186], ["Si", 0.41, 0.0859, 0.9325], ["O", 0.526, 0.8581, 0.9123], ["Si", 0.9394, 0.1825, 0.9292], ["N", 0.5395, 0.476, 0.6838], ["Si", 0.3352, 0.8449, 0.9519], ["O", 0.5783, 0.4171, 0.9209], ["Si", 0.6602, 0.3355, 0.93], ["N", 0.6486, 0.0174, 0.7991], ["Si", 0.518, 0.0668, 0.7943], ["O", 0.8868, 0.3518, 0.6185], ["O", 0.1113, 0.653, 0.8028], ["O", 0.0867, 0.6628, 0.6493], ["Si", 0.9331, 0.9437, 0.8931], ["O", 0.4785, 0.502, 0.9641], ["O", 0.5672, 0.4876, 0.788], ["O", 0.6895, 0.8631, 0.9583], ["O", 0.1217, 0.7273, 0.7199], ["N", 0.4563, 0.3285, 0.727], ["Si", 0.5462, 0.9445, 0.708], ["O", 0.1189, 0.1352, 0.7435], ["Hf", 0.4593, 0.3917, 0.8218], ["O", 0.6359, 0.3071, 0.6287], ["Si", 0.9696, 0.1023, 0.7345], ["Si", 0.2783, 0.5078, 0.8535], ["O", 0.9668, 0.4703, 0.7619], ["O", 0.2718, 0.8903, 0.6771], ["O", 0.4637, 0.6585, 0.6608], ["Si", 0.2549, 0.8717, 0.7121], ["O", 0.4718, 0.9984, 0.962], ["O", 0.6693, 0.3305, 0.9631], ["Si", 0.5771, 0.543, 0.9375], ["O", 0.8622, 0.4173, 0.8551], ["O", 0.0586, 0.2987, 0.6627], ["N", 0.2024, 0.8108, 0.8638], ["O", 0.5408, 0.9234, 0.6741], ["Si", 0.9267, 0.917, 0.8273], ["O", 0.1931, 0.8967, 0.6251], ["Si", 0.955, 0.2973, 0.687], ["O", 0.8295, 0.1785, 0.8458], ["Si", 0.9742, 0.5089, 0.7941], ["O", 0.2604, 0.0061, 0.7259], ["O", 0.1821, 0.4522, 0.971], ["O", 0.98, 0.5302, 0.9587], ["Si", 0.4205, 0.3078, 0.692], ["O", 0.8649, 0.8949, 0.7169], ["O", 0.5779, 0.5517, 0.6288], ["Hf", 0.3289, 0.1646, 0.7531], ["O", 0.4806, 0.05, 0.6291], ["Hf", 0.1362, 0.9476, 0.9358], ["O", 0.1845, 0.8291, 0.9644], ["O", 0.1059, 0.4119, 0.8543], ["Hf", 0.1835, 0.8309, 0.8224], ["N", 0.7213, 0.8198, 0.7696], ["O", 0.0448, 0.6199, 0.9053], ["O", 0.3549, 0.4958, 0.8261], ["Si", 0.7081, 0.7999, 0.7349], ["O", 0.0465, 0.1703, 0.6146], ["N", 0.0232, 0.3608, 0.923], ["Si", 0.4713, 0.1825, 0.641], ["O", 0.8736, 0.6514, 0.7541], ["O", 0.2543, 0.3335, 0.9306], ["O", 0.5949, 0.1825, 0.8205], ["Hf", 0.2326, 0.2319, 0.8939], ["Si", 0.9453, 0.3441, 0.8424], ["O", 0.483, 0.1227, 0.7664], ["O", 0.7196, 0.7484, 0.6713], ["Si", 0.808, 0.5196, 0.8429], ["Si", 0.941, 0.6661, 0.6524], ["O", 0.5602, 0.1781, 0.9183], ["Si", 0.0484, 0.7341, 0.8826], ["O", 0.8963, 0.7275, 0.6265], ["N", 0.9675, 0.9098, 0.9608], ["N", 0.7837, 0.8617, 0.9124], ["Si", 0.6698, 0.2585, 0.6975], ["O", 0.3024, 0.1167, 0.9104], ["O", 0.8077, 0.4043, 0.9147], ["N", 0.3185, 0.9102, 0.9204], ["O", 0.9394, 0.1706, 0.7077], ["N", 0.3209, 0.218, 0.7952], ["Si", 0.5774, 0.6045, 0.6604], ["Si", 0.6796, 0.9252, 0.9242], ["Si", 0.791, 0.3531, 0.6445], ["O", 0.8557, 0.084, 0.7575], ["N", 0.3676, 0.6714, 0.8694], ["O", 0.6271, 0.8708, 0.6265], ["N", 0.0237, 0.1114, 0.9076], ["Si", 0.8108, 0.8202, 0.9456], ["Hf", 0.3997, 0.8662, 0.8806], ["O", 0.9076, 0.9481, 0.8598], ["Si", 0.9668, 0.4823, 0.9262], ["N", 0.0966, 0.9615, 0.8198]]}, "structure_after_r2scan": {"lattice_angstrom": [[9.567, 5.524, 0.0], [-9.567, 5.524, 0.0], [0.0, 0.0, 47.566]], "sites_fractional": [["Ga", 0.9889, 0.4897, 0.5891], ["Ga", 0.1648, 0.845, 0.5888], ["Ga", 0.0047, 0.0202, 0.587], ["Ga", 0.1592, 0.3188, 0.5883], ["Ga", 0.3282, 0.6746, 0.591], ["Ga", 0.3317, 0.1703, 0.5911], ["Ga", 0.5077, 0.5069, 0.593], ["Ga", 0.66, 0.8385, 0.5902], ["Ga", 0.4951, 0.0059, 0.591], ["Ga", 0.6618, 0.3344, 0.5887], ["Ga", 0.8359, 0.6778, 0.5906], ["Ga", 0.8413, 0.1833, 0.5898], ["N", 0.1573, 0.6655, 0.5786], ["N", 0.3342, 0.006, 0.5751], ["N", 0.1777, 0.1711, 0.5722], ["N", 0.331, 0.5022, 0.5816], ["N", 0.4917, 0.8369, 0.5764], ["N", 0.5003, 0.3403, 0.5766], ["N", 0.6683, 0.6757, 0.5769], ["N", 0.8277, 0.0067, 0.5772], ["N", 0.6671, 0.1691, 0.5768], ["N", 0.8301, 0.5046, 0.5772], ["N", 0.9993, 0.8464, 0.576], ["N", 0.0072, 0.3384, 0.574], ["Ga", 0.1656, 0.6666, 0.5359], ["Ga", 0.3342, 0.0019, 0.5352], ["Ga", 0.169, 0.1669, 0.5332], ["Ga", 0.3337, 0.5002, 0.5367], ["Ga", 0.4989, 0.8346, 0.5355], ["Ga", 0.4989, 0.3337, 0.5358], ["Ga", 0.667, 0.6678, 0.536], ["Ga", 0.8319, 0.0006, 0.5355], ["Ga", 0.6661, 0.1661, 0.5355], ["Ga", 0.8323, 0.5007, 0.5355], ["Ga", 0.0, 0.8351, 0.5352], ["Ga", 0.0009, 0.3335, 0.5339], ["N", 0.0, 0.5, 0.5218], ["N", 0.1667, 0.8333, 0.5218], ["N", 0.0, 0.0, 0.5218], ["N", 0.1667, 0.3333, 0.5218], ["N", 0.3333, 0.6667, 0.5218], ["N", 0.3333, 0.1667, 0.5218], ["N", 0.5, 0.5, 0.5218], ["N", 0.6667, 0.8333, 0.5218], ["N", 0.5, 0.0, 0.5218], ["N", 0.6667, 0.3333, 0.5218], ["N", 0.8333, 0.6667, 0.5218], ["N", 0.8333, 0.1667, 0.5218], ["Ga", 0.0, 0.5, 0.4807], ["Ga", 0.1667, 0.8333, 0.4807], ["Ga", 0.0, 0.0, 0.4807], ["Ga", 0.1667, 0.3333, 0.4807], ["Ga", 0.3333, 0.6667, 0.4807], ["Ga", 0.3333, 0.1667, 0.4807], ["Ga", 0.5, 0.5, 0.4807], ["Ga", 0.6667, 0.8333, 0.4807], ["Ga", 0.5, 0.0, 0.4807], ["Ga", 0.6667, 0.3333, 0.4807], ["Ga", 0.8333, 0.6667, 0.4807], ["Ga", 0.8333, 0.1667, 0.4807], ["N", 0.1667, 0.6667, 0.4672], ["N", 0.3333, 1.0, 0.4672], ["N", 0.1667, 0.1667, 0.4672], ["N", 0.3333, 0.5, 0.4672], ["N", 0.5, 0.8333, 0.4672], ["N", 0.5, 0.3333, 0.4672], ["N", 0.6667, 0.6667, 0.4672], ["N", 0.8333, 1.0, 0.4672], ["N", 0.6667, 0.1667, 0.4672], ["N", 0.8333, 0.5, 0.4672], ["N", 0.0, 0.8333, 0.4672], ["N", 1.0, 0.3333, 0.4672], ["Ga", 0.1667, 0.6667, 0.4261], ["Ga", 0.3333, 1.0, 0.4261], ["Ga", 0.1667, 0.1667, 0.4261], ["Ga", 0.3333, 0.5, 0.4261], ["Ga", 0.5, 0.8333, 0.4261], ["Ga", 0.5, 0.3333, 0.4261], ["Ga", 0.6667, 0.6667, 0.4261], ["Ga", 0.8333, 1.0, 0.4261], ["Ga", 0.6667, 0.1667, 0.4261], ["Ga", 0.8333, 0.5, 0.4261], ["Ga", 0.0, 0.8333, 0.4261], ["Ga", 1.0, 0.3333, 0.4261], ["N", 0.0, 0.5, 0.4126], ["N", 0.1667, 0.8333, 0.4126], ["N", 0.0, 0.0, 0.4126], ["N", 0.1667, 0.3333, 0.4126], ["N", 0.3333, 0.6667, 0.4126], ["N", 0.3333, 0.1667, 0.4126], ["N", 0.5, 0.5, 0.4126], ["N", 0.6667, 0.8333, 0.4126], ["N", 0.5, 0.0, 0.4126], ["N", 0.6667, 0.3333, 0.4126], ["N", 0.8333, 0.6667, 0.4126], ["N", 0.8333, 0.1667, 0.4126], ["Ga", 0.0, 0.5, 0.3715], ["Ga", 0.1667, 0.8333, 0.3715], ["Ga", 0.0, 0.0, 0.3715], ["Ga", 0.1667, 0.3333, 0.3715], ["Ga", 0.3333, 0.6667, 0.3715], ["Ga", 0.3333, 0.1667, 0.3715], ["Ga", 0.5, 0.5, 0.3715], ["Ga", 0.6667, 0.8333, 0.3715], ["Ga", 0.5, 0.0, 0.3715], ["Ga", 0.6667, 0.3333, 0.3715], ["Ga", 0.8333, 0.6667, 0.3715], ["Ga", 0.8333, 0.1667, 0.3715], ["N", 0.1667, 0.6667, 0.358], ["N", 0.3333, 1.0, 0.358], ["N", 0.1667, 0.1667, 0.358], ["N", 0.3333, 0.5, 0.358], ["N", 0.5, 0.8333, 0.358], ["N", 0.5, 0.3333, 0.358], ["N", 0.6667, 0.6667, 0.358], ["N", 0.8333, 1.0, 0.358], ["N", 0.6667, 0.1667, 0.358], ["N", 0.8333, 0.5, 0.358], ["N", 0.0, 0.8333, 0.358], ["N", 1.0, 0.3333, 0.358], ["H", 0.3333, 1.0, 0.3366], ["H", 0.1667, 0.1667, 0.3366], ["H", 0.3333, 0.5, 0.3366], ["H", 0.5, 0.8333, 0.3366], ["H", 0.6667, 0.6667, 0.3366], ["H", 0.6667, 0.1667, 0.3366], ["H", 0.8333, 0.5, 0.3366], ["H", 0.0, 0.8333, 0.3366], ["H", 1.0, 0.3333, 0.3366], ["Ga", 0.0033, 0.4957, 0.9961], ["Ga", 0.1668, 0.8257, 0.0038], ["Ga", 0.9931, 0.9891, 0.997], ["Ga", 0.1672, 0.3354, 0.0011], ["Ga", 0.3295, 0.6558, 0.0], ["Ga", 0.3349, 0.1578, 0.9976], ["Ga", 0.4979, 0.4936, 0.0015], ["Ga", 0.6626, 0.8333, 0.0004], ["Ga", 0.5014, 0.9988, 0.0011], ["Ga", 0.6694, 0.3294, 0.0005], ["Ga", 0.8373, 0.6673, 0.003], ["Ga", 0.8467, 0.1622, 0.9979], ["N", 0.1638, 0.6565, 0.014], ["N", 0.3341, 0.9971, 0.0148], ["N", 0.1654, 0.1611, 0.0099], ["N", 0.3377, 0.4982, 0.0157], ["N", 0.4994, 0.8305, 0.014], ["N", 0.4987, 0.325, 0.0131], ["N", 0.6682, 0.6666, 0.0126], ["N", 0.833, 0.9929, 0.0134], ["N", 0.6748, 0.1624, 0.0121], ["N", 0.8355, 0.4992, 0.0126], ["N", 0.0028, 0.8306, 0.0152], ["N", 0.9968, 0.3309, 0.0139], ["Ga", 0.1658, 0.6637, 0.0545], ["Ga", 0.334, 0.0006, 0.055], ["Ga", 0.1666, 0.1656, 0.053], ["Ga", 0.3337, 0.5004, 0.0554], ["Ga", 0.4998, 0.8329, 0.0546], ["Ga", 0.4991, 0.3314, 0.0542], ["Ga", 0.6664, 0.6671, 0.0545], ["Ga", 0.8337, 0.9998, 0.0542], ["Ga", 0.6687, 0.1657, 0.0538], ["Ga", 0.8347, 0.4996, 0.0541], ["Ga", 0.0006, 0.8339, 0.0555], ["Ga", 0.9987, 0.3335, 0.0542], ["N", 0.0, 0.5, 0.0681], ["N", 0.1667, 0.8333, 0.0681], ["N", 0.0, 0.0, 0.0681], ["N", 0.1667, 0.3333, 0.0681], ["N", 0.3333, 0.6667, 0.0681], ["N", 0.3333, 0.1667, 0.0681], ["N", 0.5, 0.5, 0.0681], ["N", 0.6667, 0.8333, 0.0681], ["N", 0.5, 0.0, 0.0681], ["N", 0.6667, 0.3333, 0.0681], ["N", 0.8333, 0.6667, 0.0681], ["N", 0.8333, 0.1667, 0.0681], ["Ga", 0.0, 0.5, 0.1092], ["Ga", 0.1667, 0.8333, 0.1092], ["Ga", 0.0, 0.0, 0.1092], ["Ga", 0.1667, 0.3333, 0.1092], ["Ga", 0.3333, 0.6667, 0.1092], ["Ga", 0.3333, 0.1667, 0.1092], ["Ga", 0.5, 0.5, 0.1092], ["Ga", 0.6667, 0.8333, 0.1092], ["Ga", 0.5, 0.0, 0.1092], ["Ga", 0.6667, 0.3333, 0.1092], ["Ga", 0.8333, 0.6667, 0.1092], ["Ga", 0.8333, 0.1667, 0.1092], ["N", 0.1667, 0.6667, 0.1227], ["N", 0.3333, 1.0, 0.1227], ["N", 0.1667, 0.1667, 0.1227], ["N", 0.3333, 0.5, 0.1227], ["N", 0.5, 0.8333, 0.1227], ["N", 0.5, 0.3333, 0.1227], ["N", 0.6667, 0.6667, 0.1227], ["N", 0.8333, 1.0, 0.1227], ["N", 0.6667, 0.1667, 0.1227], ["N", 0.8333, 0.5, 0.1227], ["N", 0.0, 0.8333, 0.1227], ["N", 1.0, 0.3333, 0.1227], ["Ga", 0.1667, 0.6667, 0.1638], ["Ga", 0.3333, 1.0, 0.1638], ["Ga", 0.1667, 0.1667, 0.1638], ["Ga", 0.3333, 0.5, 0.1638], ["Ga", 0.5, 0.8333, 0.1638], ["Ga", 0.5, 0.3333, 0.1638], ["Ga", 0.6667, 0.6667, 0.1638], ["Ga", 0.8333, 1.0, 0.1638], ["Ga", 0.6667, 0.1667, 0.1638], ["Ga", 0.8333, 0.5, 0.1638], ["Ga", 0.0, 0.8333, 0.1638], ["Ga", 1.0, 0.3333, 0.1638], ["N", 0.0, 0.5, 0.1773], ["N", 0.1667, 0.8333, 0.1773], ["N", 0.0, 0.0, 0.1773], ["N", 0.1667, 0.3333, 0.1773], ["N", 0.3333, 0.6667, 0.1773], ["N", 0.3333, 0.1667, 0.1773], ["N", 0.5, 0.5, 0.1773], ["N", 0.6667, 0.8333, 0.1773], ["N", 0.5, 0.0, 0.1773], ["N", 0.6667, 0.3333, 0.1773], ["N", 0.8333, 0.6667, 0.1773], ["N", 0.8333, 0.1667, 0.1773], ["Ga", 0.0, 0.5, 0.2184], ["Ga", 0.1667, 0.8333, 0.2184], ["Ga", 0.0, 0.0, 0.2184], ["Ga", 0.1667, 0.3333, 0.2184], ["Ga", 0.3333, 0.6667, 0.2184], ["Ga", 0.3333, 0.1667, 0.2184], ["Ga", 0.5, 0.5, 0.2184], ["Ga", 0.6667, 0.8333, 0.2184], ["Ga", 0.5, 0.0, 0.2184], ["Ga", 0.6667, 0.3333, 0.2184], ["Ga", 0.8333, 0.6667, 0.2184], ["Ga", 0.8333, 0.1667, 0.2184], ["N", 0.1667, 0.6667, 0.2319], ["N", 0.3333, 1.0, 0.2319], ["N", 0.1667, 0.1667, 0.2319], ["N", 0.3333, 0.5, 0.2319], ["N", 0.5, 0.8333, 0.2319], ["N", 0.5, 0.3333, 0.2319], ["N", 0.6667, 0.6667, 0.2319], ["N", 0.8333, 1.0, 0.2319], ["N", 0.6667, 0.1667, 0.2319], ["N", 0.8333, 0.5, 0.2319], ["N", 0.0, 0.8333, 0.2319], ["N", 1.0, 0.3333, 0.2319], ["H", 0.3333, 1.0, 0.2533], ["H", 0.1667, 0.1667, 0.2533], ["H", 0.3333, 0.5, 0.2533], ["H", 0.5, 0.8333, 0.2533], ["H", 0.6667, 0.6667, 0.2533], ["H", 0.6667, 0.1667, 0.2533], ["H", 0.8333, 0.5, 0.2533], ["H", 0.0, 0.8333, 0.2533], ["H", 1.0, 0.3333, 0.2533], ["O", 0.6083, 0.0893, 0.7142], ["O", 0.4983, 0.1965, 0.6768], ["O", 0.8324, 0.5044, 0.8086], ["N", 0.7762, 0.2361, 0.6727], ["O", 0.6429, 0.6093, 0.7292], ["N", 0.3305, 0.1876, 0.6307], ["Hf", 0.7395, 0.6257, 0.7841], ["O", 0.359, 0.9217, 0.8077], ["O", 0.7288, 0.6364, 0.9499], ["O", 0.322, 0.1078, 0.9588], ["O", 0.6323, 0.442, 0.8451], ["Si", 0.3866, 0.5814, 0.8987], ["O", 0.3431, 0.7529, 0.6331], ["O", 0.8732, 0.9889, 0.8088], ["O", 0.6159, 0.8437, 0.7202], ["O", 0.9406, 0.7301, 0.6817], ["O", 0.3847, 0.8398, 0.7217], ["O", 0.9581, 0.3521, 0.81], ["O", 0.9325, 0.1479, 0.9641], ["Si", 0.6611, 0.0723, 0.8333], ["O", 0.8209, 0.4873, 0.6561], ["Si", 0.4976, 0.7916, 0.6494], ["O", 0.5547, 0.9718, 0.8575], ["O", 0.2489, 0.1966, 0.6849], ["N", 0.7155, 0.3938, 0.7136], ["N", 0.0123, 0.8366, 0.9009], ["O", 0.9617, 0.9671, 0.6656], ["N", 0.2672, 0.1999, 0.8512], ["O", 0.3546, 0.7165, 0.964], ["Si", 0.182, 0.4141, 0.9378], ["Hf", 0.1172, 0.1493, 0.654], ["O", 0.9875, 0.4107, 0.7051], ["Si", 0.7571, 0.9545, 0.7844], ["O", 0.3206, 0.4265, 0.8811], ["Si", 0.8676, 0.8275, 0.6834], ["Hf", 0.9332, 0.531, 0.7292], ["O", 0.5265, 0.6036, 0.9134], ["Si", 0.5987, 0.4533, 0.7173], ["O", 0.9091, 0.6412, 0.8596], ["O", 0.7623, 0.0795, 0.9224], ["Si", 0.2248, 0.7927, 0.6474], ["Si", 0.2098, 0.1065, 0.8224], ["O", 0.2722, 0.5624, 0.9217], ["O", 0.8107, 0.7324, 0.8193], ["Si", 0.3997, 0.0756, 0.9311], ["O", 0.5163, 0.8424, 0.9126], ["Si", 0.9319, 0.1661, 0.9294], ["N", 0.5258, 0.4513, 0.6837], ["Si", 0.3329, 0.8368, 0.952], ["O", 0.5727, 0.404, 0.921], ["Si", 0.6534, 0.3215, 0.9301], ["N", 0.6391, 0.9948, 0.7993], ["Si", 0.5089, 0.0446, 0.7944], ["O", 0.8807, 0.3388, 0.6189], ["O", 0.0993, 0.6297, 0.8034], ["O", 0.0788, 0.6422, 0.6482], ["Si", 0.922, 0.924, 0.8932], ["O", 0.4695, 0.4847, 0.9641], ["O", 0.5554, 0.4628, 0.7883], ["O", 0.6822, 0.8508, 0.9588], ["O", 0.1114, 0.7006, 0.7205], ["N", 0.4444, 0.3045, 0.7271], ["Si", 0.5368, 0.9212, 0.7082], ["O", 0.1061, 0.1059, 0.743], ["Hf", 0.4477, 0.3683, 0.822], ["O", 0.6305, 0.2934, 0.6292], ["Si", 0.9554, 0.0698, 0.7339], ["Si", 0.2698, 0.4894, 0.8535], ["O", 0.9513, 0.4439, 0.7627], ["O", 0.2625, 0.8631, 0.6777], ["O", 0.4552, 0.6371, 0.6605], ["Si", 0.2449, 0.8447, 0.7127], ["O", 0.4695, 0.9869, 0.9625], ["O", 0.6613, 0.3144, 0.9632], ["Si", 0.5684, 0.5281, 0.9375], ["O", 0.8524, 0.3941, 0.8559], ["O", 0.0507, 0.2799, 0.6639], ["N", 0.1927, 0.7921, 0.8641], ["O", 0.5319, 0.9012, 0.6742], ["Si", 0.9141, 0.8922, 0.8276], ["O", 0.1902, 0.882, 0.626], ["Si", 0.9429, 0.2725, 0.6879], ["O", 0.8202, 0.1555, 0.8462], ["Si", 0.9625, 0.4847, 0.7949], ["O", 0.2514, 0.9797, 0.7263], ["O", 0.1773, 0.4403, 0.9707], ["O", 0.9737, 0.5169, 0.9588], ["Si", 0.4082, 0.2829, 0.6922], ["O", 0.8574, 0.8745, 0.7172], ["O", 0.5744, 0.5355, 0.6287], ["Hf", 0.3177, 0.1401, 0.7533], ["O", 0.4777, 0.0362, 0.629], ["Hf", 0.1264, 0.9305, 0.9356], ["O", 0.1811, 0.8207, 0.9649], ["O", 0.097, 0.3895, 0.8552], ["Hf", 0.1739, 0.8095, 0.8224], ["N", 0.7078, 0.7924, 0.77], ["O", 0.0385, 0.6038, 0.9057], ["O", 0.3456, 0.4745, 0.8262], ["Si", 0.6967, 0.7749, 0.7353], ["O", 0.0445, 0.1641, 0.6151], ["N", 0.0154, 0.3444, 0.9233], ["Si", 0.4656, 0.1668, 0.6411], ["O", 0.862, 0.6277, 0.7545], ["O", 0.2437, 0.3141, 0.9306], ["O", 0.5859, 0.1604, 0.8207], ["Hf", 0.2194, 0.215, 0.8932], ["Si", 0.9359, 0.3212, 0.8432], ["O", 0.4716, 0.0989, 0.7665], ["O", 0.7105, 0.7242, 0.6722], ["Si", 0.7965, 0.4952, 0.8436], ["Si", 0.9346, 0.6484, 0.6526], ["O", 0.5523, 0.1654, 0.918], ["Si", 0.0382, 0.7147, 0.8827], ["O", 0.8911, 0.7116, 0.627], ["N", 0.9571, 0.8895, 0.9619], ["N", 0.7738, 0.8457, 0.9129], ["Si", 0.6599, 0.2358, 0.6979], ["O", 0.2907, 0.1016, 0.9097], ["O", 0.8009, 0.3886, 0.915], ["N", 0.3118, 0.8989, 0.9206], ["O", 0.9252, 0.1424, 0.7076], ["N", 0.3098, 0.1924, 0.7954], ["Si", 0.5684, 0.5821, 0.6607], ["Si", 0.6704, 0.9104, 0.9244], ["Si", 0.7845, 0.3362, 0.6453], ["O", 0.8444, 0.0557, 0.7574], ["N", 0.3586, 0.6531, 0.8694], ["O", 0.622, 0.8511, 0.627], ["N", 0.0131, 0.0914, 0.908], ["Si", 0.8014, 0.8053, 0.946], ["Hf", 0.3907, 0.8484, 0.8804], ["O", 0.8964, 0.9256, 0.86], ["Si", 0.9602, 0.4665, 0.9263], ["N", 0.0839, 0.937, 0.8201]]}, "definitions": "The barrier for holes is the channel's valence edge less the insulator's, and that for electrons is the insulator's conduction edge less the channel's. By our own rule, the glass's valence edge passes over one filled level for every 20 anions, which in oxides usually puts it 0.2 to 0.7 eV under the highest, and with nitrogen can put it further. Its conduction edge passes over up to as many empty levels that are spread over fewer than ten atoms.", "run_times": ["r²SCAN and HSE06 on the channel's crystal (4 atoms): 11 s on 16 vCPUs (Intel Xeon).", "melt, quench and vibrations of the glass with PET-MAD, 6 runs (113 atoms): 1,126 to 2,571 s each on 4 vCPUs (AMD EPYC, Intel Xeon).", "r²SCAN relaxation of the glass in the DFT code, 6 runs (113 atoms): 165 to 603 s each on 16 vCPUs (AMD EPYC, Intel Xeon).", "levels of the glass in the DFT code, once with HSE06 and twice with dielectric-dependent PBE0, 6 runs (113 atoms): 257 to 1,004 s each on 16 vCPUs (AMD EPYC, Intel Xeon).", "melt and quench of the insulator on the channel with PET-MAD, 10 runs (303 atoms): 689 to 1,974 s each on 16 vCPUs (AMD EPYC, Intel Xeon).", "r²SCAN relaxation of the stack in the DFT code, 10 runs (393 atoms): 379 to 1,707 s each on 16 vCPUs (AMD EPYC, Intel Xeon)."]}